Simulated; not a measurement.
{"material": "amorphous Si₅₂Al₂₈B₂₀ oxide", "nominal_atomic_percent": {"Al": 10.14, "B": 7.25, "O": 63.77, "Si": 18.84}, "how_its_cells_were_made": "The learned potential PET-MAD-S 1.6 cooled 6 melts of about 101 atoms (starting temperature 4200 to 4500 K) at 110 to 120 K/ps, with its pressure corrected to DFT's, to 45% of their starting temperature, and then to 300 K in a few ps. VASP, in r²SCAN+rVV10 without spin, then relaxed each glass's atoms and volume at 0 K. Springs kept the hot anions from pairing. So fast a quench leaves more disorder than a real glass has, and the composition may really crystallise or unmix.", "cell": "Number 3 of 6. One cell's values scatter about the glass's.", "atoms_in_the_cell": {"Al": 9, "B": 7, "O": 62, "Si": 19}, "structure": {"method": "A learned potential's quench, last relaxed in r²SCAN+rVV10 by our DFT code.", "cubic_cell_side_angstrom": 10.808, "positions_angstrom": {"Al": [[0.38, 4.33, 4.7], [7.71, 5.01, 4.19], [3.0, 3.57, 4.93], [6.76, 4.07, 7.4], [5.41, 9.5, 1.14], [3.9, 5.64, 0.99], [4.65, 2.23, 7.4], [5.69, 10.66, 9.44], [7.07, 4.38, 1.36]], "B": [[9.01, 0.2, 6.75], [6.94, 1.47, 6.09], [3.93, 4.59, 8.13], [5.23, 4.25, 3.1], [10.36, 5.91, 10.32], [2.68, 8.19, 1.88], [7.96, 5.69, 9.63]], "O": [[4.84, 0.98, 8.52], [5.14, 9.29, 6.23], [2.89, 4.2, 8.89], [4.85, 9.19, 10.27], [1.36, 6.65, 7.41], [7.94, 1.01, 6.86], [8.45, 4.92, 2.4], [3.6, 9.35, 1.82], [0.12, 1.61, 2.2], [1.45, 0.44, 8.48], [7.65, 0.74, 2.57], [9.75, 10.77, 7.87], [5.07, 7.78, 4.08], [3.36, 9.78, 4.44], [10.31, 5.12, 0.62], [9.25, 6.17, 9.55], [0.37, 8.76, 8.81], [3.46, 2.61, 6.25], [9.86, 7.26, 2.03], [7.48, 6.73, 3.89], [10.67, 8.68, 4.13], [6.23, 2.54, 6.57], [5.25, 10.75, 2.8], [0.67, 0.29, 0.06], [1.41, 8.61, 2.05], [2.08, 5.12, 5.26], [9.14, 4.2, 4.92], [6.94, 2.7, 0.91], [0.76, 6.44, 9.97], [2.93, 1.82, 10.35], [5.21, 7.68, 8.2], [2.79, 4.33, 0.67], [4.56, 6.43, 10.4], [5.33, 4.91, 1.83], [4.05, 3.99, 3.64], [7.24, 5.77, 8.39], [3.07, 7.56, 5.73], [6.47, 0.93, 4.94], [5.12, 3.88, 8.2], [2.71, 0.98, 2.8], [6.74, 9.82, 8.37], [0.15, 5.22, 3.24], [6.91, 5.28, 6.02], [2.78, 7.97, 9.22], [6.46, 3.93, 3.57], [6.34, 8.25, 1.85], [0.88, 2.85, 9.89], [1.46, 2.91, 4.13], [0.2, 3.92, 6.44], [7.17, 9.36, 4.02], [7.38, 7.91, 6.72], [7.35, 5.19, 10.67], [9.36, 10.52, 5.52], [8.46, 3.64, 7.57], [3.15, 6.98, 1.82], [6.37, 0.14, 0.32], [9.31, 6.02, 6.73], [8.96, 1.01, 0.43], [0.85, 9.64, 6.44], [10.01, 9.9, 1.88], [0.78, 0.36, 4.37], [3.8, 5.55, 7.18]], "Si": [[10.31, 0.5, 1.16], [4.18, 8.56, 5.16], [7.46, 1.22, 1.03], [7.76, 6.39, 6.92], [6.14, 8.73, 7.39], [1.3, 7.44, 8.83], [9.48, 4.35, 6.57], [9.92, 5.61, 2.11], [10.67, 8.55, 2.51], [0.43, 10.11, 7.93], [1.24, 1.49, 3.36], [1.45, 1.29, 9.86], [6.58, 7.94, 3.42], [3.63, 10.5, 3.04], [6.72, 0.03, 3.66], [4.34, 7.75, 9.55], [0.02, 9.96, 5.1], [2.53, 6.21, 6.4], [2.41, 3.42, 10.24]]}}, "density": {"method": "The volume that VASP's r²SCAN+rVV10 gave after the learned potential's quench.", "known_error": "It was 4% from the measured density (root mean square) in 45 oxide glasses and dense films.", "g_per_cm3": 2.43}, "thermal_conductivity": {"method": "Calculated by the harmonic theory of Allen and Feldman, in r²SCAN+rVV10 without spin, by our plane-wave PAW DFT code. That relaxed the cell's atoms again at its volume, to 0.003 eV/Å, and found its force constants by perturbation theory, at 500 eV and Γ. They were interpolated to 4×4×4 wavevectors, with the long-ranged forces of the Born charges. A mode's diffusivity sums its couplings to the others by the heat flux, and we gave that sum's delta function a Gaussian's standard deviation of 1.6 meV, which is four spacings of the lower half of the modes. The modes have Bose–Einstein statistics, and the structure is frozen at every temperature. Anharmonicity, the long free paths of sound waves, any electrons' heat and a film's interfaces are left out.", "known_error": "It usually reads low, and it failed its check on films. For about 55 bulk oxide glasses at room temperature, it gave a median 0.8 of the measured value, and 0.65 to 1.1 for eight in ten. About a quarter of those were measured as diffusivities, which we multiplied by our own heat capacities. For 19 oxide and nitride films the median was 0.8 too, but that range was 0.5 to 1.6, and it predicted the changes between one laboratory's films no better than assuming none. In–Zn and In–Ga–Zn oxides read 0.45 to 0.75, and no oxide of Hf or Zr could be checked. Other temperatures are nearly unchecked, and the cold values can be much lower still, as Si₃N₄'s was at 100 K.", "at_300_k_w_per_m_k": 0.892, "along_x_y_and_z_at_300_k_w_per_m_k": [0.836, 0.912, 0.929], "by_temperature_w_per_m_k": {"100 K": 0.433, "150 K": 0.609, "200 K": 0.734, "250 K": 0.824, "300 K": 0.892, "400 K": 0.985, "500 K": 1.04, "600 K": 1.08}}, "dielectric_response": {"method": "Perturbation theory in r²SCAN+rVV10 by our DFT code, on a shifted 2×2×2 mesh, with the ions' part from the harmonic modes at Γ. One soft mode can dominate that part in a cell.", "known_error": "These weren't themselves checked against measurements. In 356 oxide cells both constants were a median 2% above those of a method in VASP, whose static constant erred by about 25% against measured oxides. That one was 1.6 to 1.8 times too high for five of nine films with much La or Zr, and only 0.4 to 0.6 of the four highest measured constants, those of Nb₂O₅, SrTa₂O₆, LaLuO₃ and a bismuth borate.", "electronic_dielectric_constant": 2.33, "static_dielectric_constant": 4.79, "mean_born_charges_e": {"Al": 2.75, "B": 2.25, "O": -1.62, "Si": 3.15}}, "run_times": ["r²SCAN+rVV10 relaxation, perturbation theory with a field and Allen–Feldman sums in our DFT code (97 atoms): 380 s on 16 vCPUs (AMD EPYC)."]}